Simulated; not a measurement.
{"formula": "Ti4NbN5", "space_group": "C2/m", "property": "Bader charges", "method": {"name": "r²SCAN, with Bader's analysis of the density", "program": "our DFT code", "known_error": "In our tests on over 100 crystals, our DFT code's and VASP's mean charges of an element differed by 0.01 e in the median, and by about 0.3 e at most, in perchlorates, where our DFT code's match a calculation with all the electrons."}, "notes": ["A Bader charge is not an oxidation state: in a salt it's usually smaller, and in an alloy it also counts how the atoms share the space.", "Our own script averages the atoms' charges, and gives any maximum of the density on a bond between two like atoms of a non-metal or metalloid to those atoms.", "Electrons between the atoms, as in an electride, count as an atom's unless the density has a maximum there."], "values": {"mean_charges_e": {"Ti": 1.83, "Nb": 1.83, "N": -1.83}, "mean_basin_volumes_Å3": {"Ti": 7.7, "Nb": 10.8, "N": 11.1}}, "structure": {"cell": {"a": 10.027, "b": 3.013, "c": 7.416, "beta": 119.63}, "sites": [["Ti", "4i", 0.2017, 0, 0.7991], ["Ti", "4i", 0.3998, 0, 0.5993], ["Nb", "2a", 0, 0, 0], ["N", "2c", 0, 0, 0.5], ["N", "4i", 0.2037, 0, 0.3063], ["N", "4i", 0.3955, 0, 0.1059]], "relaxed_in": "r²SCAN", "starting_structure": "a calculated one from the Alexandria database"}, "ground_state": {"method": "r²SCAN", "program": "our DFT code", "energy_above_hull_meV_per_atom": 42, "magnetic_order": "none"}, "run_times": {"this_property": ["Our DFT code, r²SCAN single point with Bader charges (10 atoms, 960 k-points): 12 s on 16 vCPUs (AMD EPYC)."]}}